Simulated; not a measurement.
{"formula": "Nb2PdSn", "space_group": "Immm", "property": "orbital make-up of the electronic states", "method": {"name": "r²SCAN, with Löwdin's projections of the states", "program": "our DFT code", "known_error": "In our tests on 61 crystals, our DFT code and VASP agreed within 0.05 eV on a centre and 1 point on a share nine times in ten, but another choice of orbitals often changes a share by 10 to 60% of itself, and typically moves a centre by 0.1 eV, or by 0.3 for an early metal's d and 0.7 for a metal's p."}, "notes": ["Our DFT code projects the states on free atoms' orbitals, made orthogonal by Löwdin's method, and our own script averages over energy, so counts and shares are approximate.", "A shell's centre is the mean energy of the middle 80% of its filled states, over all its element's atoms, and its marks are the means around their 10% and 90% points. Its count includes its share of the bonds, so a formally empty shell has one too.", "Energies are from the Fermi level, and states are counted down to −12 eV, or −17 for Nb 4d, Sn 5s and Sn 5p. A shell may have gaps between its marks, so its centre is a mean and needn't be a level. Weight in a distant band can pull a mark far out, and the centre too.", "Densities of states are of both spins, and are converged to about 5%, except beside narrow peaks and in dips. Those at the Fermi level are averaged over about 0.1 eV, so beside a steep edge they take in its tail.", "The rest of the states lies in shells that aren't named, such as most elements' outer s, or in no orbital, as between the atoms. Most metals' empty p shells aren't projected on, so their neighbours' counts and shares take in part of that weight.", "These states are calculated without spin–orbit coupling, which would split Sn 5p."], "values": {"filled_shells": {"Nb 4d": {"electrons_per_atom": 4.3, "centre_eV": -2.05, "lower_mark_eV": -4.8, "upper_mark_eV": -0.4}, "Pd 4d": {"electrons_per_atom": 9.2, "centre_eV": -3.61, "lower_mark_eV": -4.8, "upper_mark_eV": -1.8}, "Sn 5s": {"electrons_per_atom": 1.2, "centre_eV": -8.37, "lower_mark_eV": -9.5, "upper_mark_eV": -3.5}, "Sn 5p": {"electrons_per_atom": 2.8, "centre_eV": -3.54, "lower_mark_eV": -5.5, "upper_mark_eV": -0.9}}, "states_at_the_fermi_level_per_eV_per_atom": 0.72, "mean_states_per_eV_per_atom_in_ranges_from_the_fermi_level": {"−1.5 to 0 eV": 0.85, "−0.3 to 0 eV": 0.73, "0 to 0.3 eV": 0.53, "0 to 1.5 eV": 0.46}, "shares_at_the_fermi_level_percent": {"Nb 4d": 71, "Pd 4d": 12, "Sn 5p": 8, "Sn 5s": 1, "the rest": 8}, "states_at_the_fermi_level_per_eV_per_atom_of_its_element": {"Nb 4d": 1.03, "Pd 4d": 0.35, "Sn 5s": 0.033, "Sn 5p": 0.22}}, "structure": {"cell": {"a": 3.786, "b": 4.104, "c": 9.087}, "sites": [["Nb", "4i", 0, 0, 0.2477], ["Pd", "2b", 0, 0.5, 0.5], ["Sn", "2d", 0.5, 0, 0.5]], "relaxed_in": "r²SCAN", "starting_structure": "a calculated one from the Alexandria database"}, "ground_state": {"method": "r²SCAN", "program": "our DFT code", "energy_above_hull_meV_per_atom": 15, "magnetic_order": "none"}, "notes_on_the_results": {"notes": ["Within 1.5 eV of the Fermi level the density of states, per eV and atom and averaged over about 0.1 eV, is highest (1.05) at the lower end of that range. Within 1.5 eV of the Fermi level it is lowest (0.28) at +0.50 eV."]}, "run_times": {"this_property": ["Our DFT code, r²SCAN single point with density of states (4 atoms, 10×10×10 k-mesh, 19×19×19 k-mesh for the density of states): 15 s on 16 vCPUs (AMD EPYC)."]}}